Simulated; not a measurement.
{"step": "CHCCHCHCCHC* → CCHCHCCHC* + CH*", "face": "Ru(10-11)", "about": "Part of a network of reactions for the thermal atomic layer deposition of Ru on itself. The slab was cut from the crystal at rev-vdW-DF2's lattice (a = 2.711, c = 4.276 Å), and is 6.5 Å thick, with its lowest 50% of atoms held. In rev-vdW-DF2 its surface energy is 10% above that of the lowest face that was tried, (0001). In rev-vdW-DF2's tests of this slab with Cl, CO and an adatom, a finer k-mesh than the energies' moved an energy of adsorption by up to 0.02 eV (1.0%), a wider cell (where the site was the same) by 0.008 eV (0.4%), and more held layers by 0.09 eV (4.8%), where the percentages are of those energies' mean size.", "method": "Plane-wave PAW DFT in our DFT code. rev-vdW-DF2 made the structures and vibrations, from starts that learned potentials proposed, and r²SCAN+rVV10, optB88-vdW and RPBE are single points on those structures. optB88-vdW is close kin to rev-vdW-DF2, so their agreement shows little, and RPBE has no dispersion, so it binds large fragments too weakly. A star marks what is adsorbed. Each fragment is alone in its cell on a clean face, where a film that grows is crowded and rough. Energies are electronic, with no zero-point energy unless they say so. The slab is Ru56, with its lowest 28 atoms held, in a cell of 0.93 nm² by 22.5 Å, with a dipole correction. Its k-mesh is 2×2 shifted for structures and 3×3 for energies, which are extrapolated from a Gaussian smearing of 0.2 eV. Each energy had a search for lower electronic states. rev-vdW-DF2's also tested for a magnet, and the other methods have spin only where it found one. Wavenumbers are with the slab held still, so by the reduced mass the stretch of a bond to one of its atoms is too low, by up to about half where that atom is much the lighter. Reactants and products are each at their lowest found, and apart, from runs that aren't among those timed here. Atoms count as bonded within 1.22 times the sum of their covalent radii plus 0.1 Å, and hollows of different stacking aren't told apart.", "search": "The learned potential PET-MAD began 18 scans and 40 guesses with the bonds half made, and refined the lowest, which it also tried at 24 other places. Another learned potential climbed from 32 copies of the lowest tops. DFT tried 2 of the lowest paths, and a lower one may exist. Moves between sites and conformers are taken to be faster than the step. One calculator jumped between all these structures, which is the likely cause of any warning on its trajectory's energy.", "known_errors": ["Against 15 barriers of small molecules on Ru, Rh, Ir and NiAl, derived from measurements (three are those of functionals that match molecular beams, one of them RPBE), the mean absolute error was 0.41 eV (46% of the mean size) in rev-vdW-DF2, 0.50 (55%) in r²SCAN+rVV10, 0.35 (39%) in optB88-vdW and 0.16 (18%) in RPBE. On average rev-vdW-DF2 put the 7 from the gas 0.56 eV (77%) too low, the 5 splittings on the surface 0.29 eV (31%) too low and the 3 recombinations 0.28 eV (22%) too high. In rev-vdW-DF2, 29 differences between them of over 0.2 eV (0.87 on average) were 58% off, and 86% had the right sign. So rev-vdW-DF2 missed our pass mark (0.2 eV and 25%, with differences under 50% off and 85% right in sign). RPBE met it. Trends between faces are barely tested. No measured case had a halogen, a precursor or a large ligand, or was on Mo or a silicide.", "A random 162 steps were searched again on PET-MAD alone, about three times as hard and from another seed. In rev-vdW-DF2 its top was over 0.1 eV lower (about 14% of a typical barrier) in 24, and that much higher in 11. Only 10 of the lower ones were converged saddles that lead to the products, and those were at most 0.5 eV lower.", "As a test of the program alone, VASP made r²SCAN+rVV10 single points on the same structures for 1099 steps of smaller fragments without spin. Its barriers differed from our DFT code's by a mean 0.004 eV (0.6% of their mean size), and by at most 0.03."], "outcome": "On the lowest proposed path DFT found no saddle, and its start relaxed straight to the products. The top is no stationary point: DFT relaxed it with its reacting coordinates held where PET-MAD's path was highest, and with springs on any other bond within the adsorbate that was about to part.", "top_above_the_reactants_eV": {"r²SCAN+rVV10": 0.18, "optB88-vdW": 0.25, "RPBE": 0.28}, "reaction_energy_eV": {"rev-vdW-DF2": -1.29, "r²SCAN+rVV10": -1.42, "optB88-vdW": -1.24, "RPBE": -1.29, "range": "0.18 eV, 14% of their mean size (0.18 eV without RPBE)", "signs": "agree"}, "rates": {"about": "By transition-state theory, at kT/h over the highest in free energy of the top and the two sides, with no tunnelling, diffusion or count of equivalent paths. Where two fragments meet, a constant is per site, and is to be multiplied by both coverages. The adsorbate's atoms vibrate harmonically on a rigid slab, with imaginary modes and those under 50 cm⁻¹ raised to that, which understates the entropy of what is loosely bound.", "°C": [200, 300, 400], "forward": {"rev-vdW-DF2_zero_point_change_to_the_top_eV": -0.02, "rev-vdW-DF2_prefactor_over_the_top_at_300_°C_per_s": "3.5e+12", "log10_rate_constant_per_s": {"rev-vdW-DF2": [10.4, 10.8, 11.1], "r²SCAN+rVV10": [10.9, 11.2, 11.4], "optB88-vdW": [10.1, 10.6, 10.9], "RPBE": [9.7, 10.3, 10.6], "range": [1.2, 0.9, 0.8], "range_without_RPBE": [0.8, 0.6, 0.5]}}, "backward": {"rev-vdW-DF2_zero_point_change_to_the_top_eV": 0.02, "rev-vdW-DF2_prefactor_over_the_top_at_300_°C_per_s": "5.6e+12", "log10_rate_constant_per_s": {"rev-vdW-DF2": [-3.6, -0.7, 1.3], "r²SCAN+rVV10": [-4.5, -1.5, 0.6], "optB88-vdW": [-3.2, -0.4, 1.5], "RPBE": [-4.2, -1.2, 0.9], "range": [1.3, 1.1, 0.9], "range_without_RPBE": [1.3, 1.1, 0.9]}}}, "in_rev-vdW-DF2": {"apart": {"CHCCHCHCCHC*": "C to 4 Ru (×2); C to 1 Ru (×3); C to 2 Ru; C to 3 Ru", "CH*": "C to 4 Ru", "CCHCHCCHC*": "C to 4 Ru (×2); C to 1 Ru (×3); C to 2 Ru"}, "along_the_path": {"top": {"eV_against_the_top_on_the_structures_mesh": 0.0, "parting_C9–C10_Å": 2.39, "bonded": "C to 4 Ru (×2); C to 1 Ru (×3); C to 2 Ru; C to 3 Ru"}, "after": {"eV_against_the_top_on_the_structures_mesh": -0.03, "parting_C9–C10_Å": 2.34, "bonded": "C to 4 Ru (×2); C to 1 Ru (×3); C to 2 Ru; C to 3 Ru"}}, "at_the_top": {"bonds_to_the_slab_Å": {"C1–Ru(s)": [2.05, 2.12, 2.21, 2.25], "C2–Ru(s)": [2.25], "C4–Ru(s)": [2.11, 2.2], "C5–Ru(s)": [2.32], "C7–Ru(s)": [2.23], "C9–Ru(s)": [2.03, 2.05, 2.22, 2.39], "C10–Ru(s)": [1.89, 2.01, 2.44]}, "own_bonds_Å": {"C1–C2": 1.44, "C2–C4": 1.44, "C4–C5": 1.46, "C5–C7": 1.42, "C7–C9": 1.44}, "bader_charge_e": -1.78, "bader_charges_e": {"C1": -0.56, "C2": -0.07, "C4": -0.25, "C5": -0.09, "C7": -0.07, "C9": -0.48, "C10": -0.48}, "work_function_eV": {"clean": 5.2, "with_it": 4.45}, "d_band_centre_of_the_bonded_atoms_when_clean_eV": -1.38, "largest_move_of_a_slab_atom_Å": 0.17, "wavenumbers_cm-1": "175i 220 227 242 297 355 384 416 426 455 477 495 535 580 680 691 731 788 821 841 864 1032 1092 1137 1146 1169 1297 1341 1379 2972 3004 3047 3087", "structure_Å": "C1 0.00 0.00 0.89; C2 0.73 0.82 1.82; H3 0.22 1.41 2.59; C4 2.14 1.02 1.59; C5 2.84 2.12 2.24; H6 2.34 2.76 2.97; C7 4.24 2.16 2.05; H8 4.89 2.81 2.64; C9 4.67 1.31 0.97; C10 6.97 1.92 1.27; H11 6.83 1.88 2.36; Ru(s) 1.11 1.50 -0.29; Ru(s) 1.10 -1.29 -0.26; Ru(s) 8.33 1.51 0.02; Ru(s) -1.50 -1.24 0.06; Ru(s) 3.32 0.07 0.12; Ru(s) 3.39 2.92 0.13; Ru(s) 6.04 2.84 -0.26; Ru(s) 5.98 0.18 -0.13"}}, "notes": ["Another path has a saddle in rev-vdW-DF2, at +0.68 eV from this top."], "run_times": ["a search for a fragment's poses with the learned potential PET-MAD (67 atoms): 606 s on 16 vCPUs (Intel Xeon).", "a search for a step's saddles with the learned potential PET-MAD (67 atoms): 618 s on 16 vCPUs (Intel Xeon).", "rev-vdW-DF2 search for a saddle and its ends in our DFT code, with the learned potential PET-MAD choosing the steps (67 atoms): 1,353 s on 16 vCPUs (Intel Xeon).", "rev-vdW-DF2 relaxation of a slab in our DFT code (56 atoms): 27 s on 16 vCPUs (AMD EPYC).", "rev-vdW-DF2 single point on a slab in our DFT code, with a search for lower electronic states, 3 runs (56 to 67 atoms): 19 to 238 s each on 16 vCPUs (AMD EPYC).", "r²SCAN+rVV10 single point on a slab in our DFT code, with a search for lower electronic states, 2 runs (56 to 67 atoms): 134 to 153 s each on 16 vCPUs (AMD EPYC).", "optB88-vdW single point on a slab in our DFT code, with a search for lower electronic states, 2 runs (56 to 67 atoms): 34 to 45 s each on 16 vCPUs (AMD EPYC).", "RPBE single point on a slab in our DFT code, with a search for lower electronic states, 2 runs (56 to 67 atoms): 65 to 85 s each on 16 vCPUs (Intel Xeon).", "searches for saddles and their ends with a learned potential, and not DFT (67 atoms): 19 s on one shared H100.", "rev-vdW-DF2 force constants of an adsorbate by finite differences in our DFT code, 2 runs (67 atoms): 333 to 1,197 s each on 16 vCPUs (AMD EPYC, Intel Xeon)."]}